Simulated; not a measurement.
{"formula": "Ti2Pt2InSb", "space_group": "I-42d", "property": "Pockels effect", "method": {"name": "r²SCAN perturbation theory for χ⁽²⁾, the Raman tensors, the Born charges and the vibrations at Γ, in a clamped cell at 0 K and at low optical frequency", "program": "The DFT code, with our own scripts for combining those by Veithen, Gonze and Ghosez's formula", "known_error": "In our tests on three crystals whose gaps in r²SCAN are under 1.5 eV, CdSe's r was 0.9 times the measured one, GaAs's 1.4 times, and CuCl's had the wrong sign."}, "notes": ["r is in Voigt's notation, with x, y and z along a, b and c. Symmetry gives the entries that aren't listed, and all change sign in the inverted crystal.", "Each largest value is over all polarisations of the light and directions of the field. The field's sense, which isn't given, is the one that makes r positive, and its parts' signs follow that.", "A field E changes the refractive index n by −n³rE/2.", "The values leave out spin–orbit coupling.", "The remaining notes are on the crystal's structure and ground state.", "In an intermetallic compound, boride, carbide or silicide of a transition metal, the gap in r²SCAN can be too wide as well as too narrow.", "With spin–orbit coupling a gap in r²SCAN is usually too narrow, so it needn't be nearer the real one than the gap without."], "values": {"largest_r_pm_per_V": 1.43, "largest_n3r_pm_per_V": 120, "largest_n3r_over_the_permittivity_along_the_field_pm_per_V": 4.82, "of_the_largest_r": {"light_polarised": "at θ = 54° from z and φ = 45° from x", "field": "at θ = 55° from z and φ = 45° from x", "electrons_part_pm_per_V": 0.54, "ions_part_pm_per_V": 0.89, "clamped_permittivity_along_the_field": 24.9, "vibrations_that_give_most": [{"frequency_cm-1": 213, "part_pm_per_V": 0.62, "kinetic_energy": "87% on Ti"}, {"frequency_cm-1": 215, "part_pm_per_V": 0.29, "kinetic_energy": "85% on Ti"}]}, "r_pm_per_V": {"r41": 1.25, "r63": 1.23}, "electrons_parts_pm_per_V": {"r41": 0.47, "r63": 0.47}, "ions_parts_pm_per_V": {"r41": 0.77, "r63": 0.76}, "refractive_indices_for_light_polarised": {"across c": 4.377, "along c": 4.376}}, "structure": {"cell": {"a": 6.185, "c": 12.414}, "sites": [["Ti", "8c", 0, 0, 0.245], ["Pt", "8d", 0.2559, 0.25, 0.125], ["In", "4a", 0, 0, 0], ["Sb", "4b", 0, 0, 0.5]], "relaxed_in": "r²SCAN", "starting_structure": "a calculated one from the Open Quantum Materials Database"}, "ground_state": {"method": "r²SCAN", "program": "dft", "energy_above_hull_meV_per_atom": 0, "magnetic_order": "none"}, "notes_on_the_results": {"notes": ["The electrons' response keeps r²SCAN's own gap, which is about 0.9 eV on its k-mesh, though a mesh can miss the band edges. The cell is clamped, as above its acoustic resonances, so the part that a piezoelectric strain adds is left out.", "The product n³r is largest for about the same light and field as r.", "The ratio of n³r to the clamped permittivity along the field is largest for about the same light and field as r."]}, "run_times": {"this_property": ["r²SCAN DFPT Raman tensors and χ⁽²⁾ with their ground state (12 atoms, 4×4×4 k-mesh, 6×6×6 k-mesh for the density and further k-points of its own for the field's response): 7.1 min on 16 vCPUs (Intel Xeon).", "r²SCAN DFPT Γ-point phonons, permittivity and Born charges with their ground state (12 atoms, 5×5×5 k-mesh, further k-points of its own for the field's response): 1.8 min on 16 vCPUs (Intel Xeon).", "Together these used 2.4 vCPU-hours."]}}